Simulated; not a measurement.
{"formula": "AlN", "space_group": "P6_3mc", "property": "the elastic constants, and the bulk, shear and Young's moduli", "method": {"name": "small strains, starting from the crystal as relaxed in PBEsol", "program": "our DFT code", "run_in": "PBEsol", "as_run": ["Our DFT code strained the relaxed crystal, in PBEsol."], "in_general": "The cell is strained slightly along each independent direction, its atoms are relaxed, and the elastic constants are read from the stresses, in the ground state's own method and magnetic order. The moduli are Hill's means for a dense polycrystal at 0 K. They say how a perfect crystal gives at first, and nothing of when it yields or breaks. Our DFT code, VASP or ABINIT gives the forces and stresses, and our own scripts fit the constants to them. Outside our DFT code they also relax the atoms, and they correct VASP's stress for its cutoff."}, "notes": ["Our DFT code strained the relaxed crystal, in PBEsol."], "values": {"bulk_modulus_in_GPa": 201, "shear_modulus_in_GPa": 119, "Young's_modulus_in_GPa": 298}, "structure": {"cell": {"a": 3.114, "c": 4.984}, "sites": [["Al", "2b", "1/3", "2/3", 0], ["N", "2b", "1/3", "2/3", 0.382]], "relaxed_in": "PBEsol", "starting_structure": "a measured one from the Crystallography Open Database"}, "notes_on_the_results": {"notes": ["Elastic constants in GPa (atoms relaxed under strains of about 1%, x along a and y in the plane of a and b): C₁₁ = 379, C₁₂ = 136, C₁₃ = 107, C₃₃ = 352, C₄₄ = 111.", "A polycrystal, by Hill's mean: bulk modulus 201 GPa, shear modulus 119 GPa, Young's modulus 298 GPa, Poisson's ratio 0.25."]}, "run_times": {"this_calculation": ["Our DFT code, PBEsol relaxation in a fixed cell for the elastic constants, 4 runs (4 atoms, 486 k-points): from 3 s (3 steps) to 7 s (4 steps) on 4 vCPUs (Intel Xeon), summing to 20 s."]}}